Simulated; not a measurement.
{"formula": "HfZr3Co2", "space_group": "Fmm2", "property": "phonon-limited electrical resistivity", "method": {"name": "An attempt at harmonic phonons and their coupling to each spin's electrons by linear response in PBEsol, without spin–orbit coupling", "program": "dft", "known_error": "It leaves out magnons and disorder of the spins, and in our tests it gave 0.24 to 0.79 times the measured resistivities of seven magnets that are ordered at 300 K, and Fe's current a polarisation of 21%, against 77% measured in a film (arXiv:2412.20531)."}, "notes": ["It's in PBEsol since we don't run r²SCAN's linear response on magnets.", "The remaining notes are on the crystal's structure and ground state.", "r²SCAN puts the magnetic metals Cr, Fe and Co too low in energy beside many of their compounds, so one that has been made can seem unstable, most of all where that element is among its competing phases.", "r²SCAN can give a metal moments that are too large, or that the real one lacks, and can choose the wrong order."], "values": {"resistivity_300K_microohm_cm": null}, "structure": {"cell": {"a": 5.582, "b": 8.859, "c": 8.953}, "sites": [["Hf", "4a", 0, 0, 0], ["Zr", "4a", 0, 0, 0.3515], ["Zr", "8c", 0, 0.1751, 0.676], ["Co", "8b", 0.25, 0.25, 0.4272]], "relaxed_in": "r²SCAN", "starting_structure": "a calculated one from the Open Quantum Materials Database"}, "ground_state": {"method": "r²SCAN", "program": "dft", "energy_above_hull_meV_per_atom": 68, "magnetic_order": "antiferromagnetic"}, "notes_on_the_results": {"notes": ["No value is given. PBEsol loses its moments, so the response would be of another state than the ground state's. Either state may be the real one."]}, "run_times": {"this_property": ["PBEsol single point, 2 runs (12 atoms): 30 s (48 k-points, spin-polarised) and 48 s (500 k-points) on 4 vCPUs (Intel Xeon).", "PBEsol single point (12 atoms, 500 k-points, spin-polarised): 1.8 min on 16 vCPUs (Intel Xeon).", "PBEsol relaxation (12 atoms, 180 k-points, 5 steps): 19 s on 16 vCPUs (Intel Xeon).", "Together these used 38 vCPU-minutes."]}}